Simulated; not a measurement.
{"formula": "Nb5ZnSn3", "space_group": "P6_3/mcm", "property": "optical response and colour of a metal", "method": {"name": "r²SCAN", "program": "dft", "known_error": "In our tests on 21 metals, its reflectance near 633 nm missed the measured one by 4 percentage points in the median, but by 19 to 28 in copper, TiN and AuAl₂, and in an earlier test by 38 in VN."}, "notes": ["The spectrum is that of independent particles, without local fields or spin–orbit coupling. The free electrons' damping isn't calculated, but taken as 0.1 eV. The transitions between bands are smeared by 0.1 eV, and their lifetimes, which would smooth peaks and dips, are left out.", "A reflectance is a flat surface's at normal incidence, and the colour is that of its mirror reflection in daylight. They and ε are means over polarisations. The film is free-standing and has that mean ε, and the sunlight is AM1.5G. The sphere is far smaller than the wavelength, and a value for a range is a mean over photon energy.", "The lowest plasmon is taken as the first energy at which ε₁ rises through zero with an ε₂ under 2, or under 5 if that zero is sharp. The strongest peak of energy loss can lie far higher. Over 8 eV ε₁ often grazes zero, so the plasmon can be many eV wide, and another zero could have counted. Its energy hasn't been tested against measurement."], "values": {"unscreened_plasma_energy_of_free_electrons_eV": 2.68, "polarisation_of_plasmon_and_onset": "none, as they are those of the mean ε", "lowest_plasmon_eV": 18.1, "interband_onset_eV": null, "reflectance_percent": {"450 nm": 46, "550 nm": 48, "633 nm": 52, "650 nm": 53}, "permittivity_at_633_nm": {"ε1": 1.1, "ε2": 18}, "interband_ε2": {"0.5 eV": 74, "0.75 eV": 64, "1 eV": 40, "1.25 eV": 29, "1.5 eV": 25, "2 eV": 18, "3 eV": 14, "5 eV": 10}, "colour_CIELAB": {"L*": 76, "a*": 0, "b*": 4, "C*": 4}, "sunlight_absorbed_by_an_opaque_piece_percent": 44, "daylight_through_a_10_nm_film_percent": 26, "width_of_hyperbolic_range_eV": 0.0, "absorption_of_a_small_sphere_in_water_um2_per_um3": {"400 to 700 nm": 15, "700 to 1350 nm": 5.2}, "mean_interband_ε2_from_800_to_2500_nm": 45}, "structure": {"cell": {"a": 8.304, "c": 5.582}, "sites": [["Nb", "4d", "1/3", "2/3", 0], ["Nb", "6g", 0.2697, 0, 0.25], ["Zn", "2b", 0, 0, 0], ["Sn", "6g", 0.6131, 0, 0.25]], "relaxed_in": "r²SCAN", "starting_structure": "a guess, made by putting other elements into another crystal's structure, and relaxing or resizing it with learned potentials"}, "ground_state": {"method": "r²SCAN", "program": "dft", "energy_above_hull_meV_per_atom": 0, "magnetic_order": "none"}, "notes_on_the_results": {"notes": ["The mean ε₁ first rises through zero at 0.40 eV, but with an ε₂ of 88 that is too damped to count as a plasmon. The lowest zero that is sharp, or has little loss, is the plasmon at 18.10 eV.", "Up to 8 eV, the mean ε₂ of the transitions between bands has a local peak of 12 at 6.6 eV. It is already over 1 at 0.3 eV, the lowest energy that is looked at, so no onset is given. A clear window, in which it stays under 1 just above the plasmon, is looked for only where the plasmon lies under 5 eV.", "At 633 nm, by axis, ε is 4.0 + 19i across c and −4.6 + 16i along c. Depending on the polarisation, it reflects 50% across c and 57% along c, a contrast of 6 points by the unrounded values.", "The absorption of a small sphere of it in water has no strong, clear peak between 0.5 and 5 eV, but rises to 48 μm² per μm³ by 5 eV. The sphere's plasmon needs ε₁ near −3.5 and a small ε₂.", "From 1.18 eV to 2.20 eV, ε₁ is negative for one polarisation and positive for another, and that is the widest of several such stretches. But to count as hyperbolic it has to be larger in size than ε₂ in both, and no such range is 0.05 eV wide. Within that stretch it comes nearest at 2.06 eV, where ε is 4.4 + 19i across c and −3.4 + 14i along c."]}, "run_times": {"this_property": ["r²SCAN single point with independent-particle optics (18 atoms, 216 k-points, 267 bands, k·p interpolation between the k-points): 4.7 min on 4 vCPUs (Intel Xeon)."]}}